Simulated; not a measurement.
{"formula": "RbGeBr3", "space_group": "R3m", "property": "refractive index and optical absorption", "method": {"name": "r²SCAN+rVV10 by independent particles, moved to HSE06's gap, without excitons, local fields, phonons or spin–orbit coupling", "program": "dft", "known_error": "In our tests on 54 crystals with direct gaps over 1.2 eV, it missed the refractive index measured below the gap by 3% on average, while Abbe numbers were about a quarter too high, and absorption near the edge was often only half the measured."}, "notes": ["The onsets share the error of HSE06's gap. In our tests on 31 oxides and halides of Zn, Cd, Ga, In, Ge, Sn or Sb, HSE06's gap was nearly always narrower than the measured one, by 0.55 eV on average.", "If this is a halide perovskite, its gap with the coupling is far too narrow: in our tests by 0.5 eV with germanium, and in static cubic cells by 1.1 to 2.1 with tin and 1.5 with lead.", "Coordinates of k are in the reciprocal axes of the conventional cell."], "caution": "Some of these results are doubtful; see the notes after them.", "values": {"refractive_index_at_long_wavelengths": 2.35, "electronic_permittivity": 5.5, "refractive_index_at_589_nm": 2.64, "refractive_index_at_589_nm_by_polarisation": {"across c": 2.65, "along c": 2.62}, "birefringence_at_long_wavelengths": 0.002, "birefringence_at_589_nm": 0.033, "abbe_number": null, "onset_of_direct_absorption_at_1_per_μm_eV": 1.36, "onset_above_band_gap_eV": 0.11, "onset_of_direct_absorption_at_10_per_μm_eV": 2.28, "direct_absorption_at_589_nm_per_μm": 7.8, "efficiency_of_an_ideal_solar_cell_0.5_μm_thick_by_direct_absorption_percent": 30.2}, "structure": {"cell": {"a": 7.724, "c": 9.771}, "sites": [["Rb", "3a", 0, 0, 0], ["Ge", "3a", 0, 0, 0.4864], ["Br", "9b", 0.1628, 0.8372, 0.3494]], "relaxed_in": "r²SCAN+rVV10", "starting_structure": "a calculated one from the Materials Cloud three-dimensional crystals database, as copied in the data set Massive Atomic Diversity"}, "ground_state": {"method": "r²SCAN+rVV10", "program": "dft", "energy_above_hull_meV_per_atom": 20, "magnetic_order": "none"}, "notes_on_the_results": {"notes": ["Every transition is moved up by 0.31 eV, which makes the least direct gap 1.26 eV, as in HSE06. That is also its band gap.", "The transition across r²SCAN+rVV10's least direct gap, at the zone-boundary point k = (0, 0, 1.5), is allowed: its Kane energy 2|p|²/m is 3.52 eV, as a mean over polarisations (0.00 across c and 11 along c). Another strong transition lies only 0.11 eV higher, and isn't counted.", "Some polarisation reaches 1 per μm at 1.28 eV, and at 1.39 eV all of them do, a spread of 0.11 eV. By axis, it is first reached at 1.39 eV across c and 1.28 eV along c.", "Up to 8 eV, the mean ε₂, smoothed by 0.1 eV, has peaks of 5.0 at 2.9 eV and 3.6 at 5.4 eV.", "Light of 589 nm lies above the direct gap, so the index there is the real part of a complex one, which we haven't tested and which can change fast with the wavelength. The mean index rises by 0.1029 from 656 to 486 nm, for an Abbe number of 15.9, which doesn't count, since the crystal absorbs at or near those wavelengths.", "Sunlight (AM1.5G) offers 37.3 mA/cm² above the band gap of 1.26 eV, of which a film 500 nm thick on a mirror, with no reflection at its front, absorbs 34.3. With only the radiative loss of a perfect absorber with that gap, a film's efficiency would be 30.2%.", "Spin–orbit coupling, which is left out, narrows the band gap by 0.06 eV, and may move the onsets by as much.", "The remaining notes are on the crystal's structure and ground state.", "The crystal lies 20 meV per atom above another structure of this formula, one built by analogy with a form of RbGeI₃, in space group P2_12_12_1.", "Another structure of this formula, a measured one (COD 1541040) in space group Pna2_1, lies 16 meV per atom below the crystal.", "At its size, the gap in r²SCAN+rVV10 is typically 20 to 40% too narrow, by our tests, and can be under half the real one."]}, "run_times": {"this_property": ["HSE06 single point with band energies (5 atoms, 108 k-points, bands at 1 k-point): 16 s on 16 vCPUs (AMD EPYC).", "r²SCAN+rVV10 single point with independent-particle optics, 2 runs (5 atoms, 200 k-points): 13 s (1 k-point for the optics, 9 empty bands) and 2.3 min (30 empty bands, k·p interpolation between the k-points) on 4 vCPUs (AMD EPYC).", "Together these used 14 vCPU-minutes."]}}